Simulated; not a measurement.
{"formula": "KHCl2", "space_group": "I4/mcm", "property": "relaxed structure and formation energy", "method": {"name": "r²SCAN+rVV10", "program": "dft"}, "notes": ["A learned potential took the relaxation's first steps, and DFT finished it. No distortion of lower symmetry was looked for, except any that an order of spins or orbitals brings, so the crystal may be unstable against one.", "The hull is built from a list of measured and predicted phases of these elements, in the same method. Most of those were relaxed by a learned potential and then loosely by DFT, which in a few left the potential's cell as it was.", "The formation energy leaves out zero-point energy, which matters with so much hydrogen.", "The formation energy is relative to bcc K, H₂ molecules and Cl₂ molecules.", "The gap of a halide in r²SCAN+rVV10 is typically 25 to 35% too narrow, by our tests."], "values": {"formation_energy_eV_per_atom": -1.495, "energy_above_hull_meV_per_atom": 0, "cohesive_energy_eV_per_atom": 2.97, "band_gap_eV": 6.33, "gap_is_direct": false, "least_direct_gap_eV": 6.34, "density_g_per_cm3": 2.04, "volume_Å3_per_atom": 22.59, "magnetic_order": "none", "dimensions_of_bonding": 3, "is_polar": false, "nearest_neighbours_Å": {"H–Cl": 1.55, "K–Cl": 3.21}, "neighbours": {"K": "8 Cl at 3.21 Å [KCl₈ square antiprism]", "H": "2 Cl at 1.55 Å (180° apart)", "Cl": "1 H at 1.55 Å and 4 K at 3.21 Å"}, "shortest_distances_of_other_pairs_Å": {"K–K": 3.83}, "lowest_mixture_of_other_formulas": [{"formula": "KH3Cl4", "space_group": "R-3c", "share_of_atoms": 0.667, "formation_energy_eV_per_atom": -1.067, "structure_is_by_analogy": true}, {"formula": "KCl", "space_group": "Fm-3m", "share_of_atoms": 0.333, "formation_energy_eV_per_atom": -2.288, "structure_is_from": "the Materials Project"}], "energy_above_that_mixture_meV_per_atom": -21}, "structure": {"cell": {"a": 6.868, "c": 7.664}, "sites": [["K", "4a", 0, 0, 0.25], ["H", "4d", 0, 0.5, 0], ["Cl", "8h", 0.1601, 0.6601, 0]], "relaxed_in": "r²SCAN+rVV10", "before_relaxation": {"source": "a calculated one, made by putting other elements into a structure from the Materials Project or the Crystallography Open Database and relaxing it with the learned potential PET-OMat", "space_group": "I4/mcm", "cell": {"a": 7.028, "c": 8.133}, "sites": [["K", "4a", 0, 0, 0.25], ["H", "4d", 0, 0.5, 0], ["Cl", "8h", 0.1573, 0.6573, 0]]}}, "notes_on_the_results": {"notes": ["Another structure of this formula, one from OQMD in space group R-3m, lies 56 meV per atom above the crystal.", "The relaxed crystal is itself among the listed phases, one built by analogy with a form of KHF₂.", "No moments survive from a start with parallel spins.", "The band gap is indirect, from a point near k = (0.11, 0.11, 0) to Γ. At their nearest, the two edges' k-points lie 0.15 Å⁻¹ apart. The least direct gap lies at Γ. Here k is in the reciprocal axes of the conventional cell."], "on_the_method": {"known_error": "On compounds with a large volume per atom in our tests, it missed measured formation enthalpies by 0.06 eV per atom and volumes by 1.7% on average. Its competing phases and elements may have used any of our builds. Put on one zero, their energies agreed within 0.13 meV per atom in nine of ten, but about one magnetic run in fifty ended in another state."}}, "run_times": {"relaxation_and_ground_state": ["The learned potential PET-MAD, first guess at the structure, which DFT may not use (8 atoms): 9 s on 4 vCPUs (AMD EPYC).", "r²SCAN+rVV10 single point, 2 runs (8 atoms): 7 s (75 k-points, spin-polarised) and 7 s (6×6×6 k-mesh) on 4 vCPUs (Intel Xeon).", "r²SCAN+rVV10 relaxation (8 atoms, 75 k-points, 5 steps): 10 s on 4 vCPUs (Intel Xeon).", "r²SCAN+rVV10 single point with band energies, 2 runs (8 atoms, 75 k-points): 6 s (bands at 10 k-points) and 11 s (bands at 60 k-points) on 4 vCPUs (Intel Xeon).", "Together these used 3.3 vCPU-minutes."]}}